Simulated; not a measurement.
{"formula": "KEuSiS4", "space_group": "P2_1", "property": "relaxed structure and ground state", "method": {"name": "rVV10", "program": "VASP 6.6.1", "in_general": "The crystal is relaxed with density functional theory in VASP, a plane-wave PAW code, using rVV10, a nonlocal van der Waals functional, with spin. DFT starts from a learned potential's guess (PET-MAD or PET-OMat) where that lies near the starting structure, and from the starting structure too where the guess goes far. A few collinear magnetic orders are tried wherever a moment survives, and the relaxation keeps the starting symmetry unless such an order lowers it. All this is at 0 K, for perfectly ordered crystals, without zero-point energy, spin–orbit coupling or a Hubbard U. VASP gives the energies, forces and stresses, and our own optimiser moves the atoms and the cell, with the stress corrected for the finite cutoff.", "caveats": ["The ground state's runs didn't search the filling of the open d or f shell, so a state of lower energy, perhaps with a gap, may have been missed."]}, "caution": "Some of these results are doubtful; see the notes after them.", "values": {"volume_Å3_per_atom": 25.29, "density_g_per_cm3": 3.26, "formation_energy_eV_per_atom": -1.359, "band_gap_eV": 0.0, "magnetic_order": "ferromagnetic", "net_spin_moment_μB_per_formula_unit": 6.0, "largest_atomic_spin_moment_μB": 6.35}, "structure": {"cell": {"a": 6.591, "b": 6.619, "c": 8.535, "beta": 108.07}, "sites": [["K", "2a", 0.2208, 0, 0.4319], ["Eu", "2a", 0.2674, 0.0261, 0.9448], ["Si", "2a", 0.2861, 0.4845, 0.1882], ["S", "2a", 0.0904, 0.4402, 0.9373], ["S", "2a", 0.0929, 0.4812, 0.3457], ["S", "2a", 0.4771, 0.7497, 0.7639], ["S", "2a", 0.4779, 0.7522, 0.2189]], "relaxed_in": "rVV10", "starting_structure": "a measured one from the Crystallography Open Database", "before_relaxation": {"space_group": "P2_1", "cell": {"a": 6.426, "b": 6.582, "c": 8.566, "beta": 107.83}, "sites": [["K", "2a", 0.2251, 0, 0.434], ["Eu", "2a", 0.2701, 0.02, 0.9493], ["Si", "2a", 0.2835, 0.4871, 0.18], ["S", "2a", 0.0858, 0.441, 0.9343], ["S", "2a", 0.0884, 0.4863, 0.3355], ["S", "2a", 0.4795, 0.751, 0.7733], ["S", "2a", 0.4811, 0.7504, 0.2095]]}}, "measured": ["Measured at 170 K: a = 6.426 Å, b = 6.582 Å, c = 8.566 Å and β = 107.83° (Evenson and Dorhout, Inorganic Chemistry, 2001; COD 4319634). The relaxed volume is 2.6% larger. In the measured cell, the relaxed fractional coordinates put every atom within 0.09 Å of its measured place."], "notes_on_the_results": {"notes": ["Relaxed KEuSiS₄: space group P2_1, 14 atoms in the primitive cell, 25.29 Å³ per atom, 3.26 g/cm³", "Neighbours: K has 8 S at 3.21 to 3.56 Å. Eu has 7 S at 2.87 to 2.99 Å. Si has 4 S (1 at 2.12 and 3 at 2.15 Å) [SiS₄ tetrahedron, angles 102 to 115°]. S1 has 1 Si at 2.15 Å, 2 Eu at 2.89 and 2.97 Å and 1 K at 3.21 Å. S2 has 1 Si at 2.12 Å, 1 Eu at 2.87 Å and 3 K (1 at 3.21, 1 at 3.32 and 1 at 3.56 Å). S3 and S4 have 1 Si at 2.15 Å, 2 Eu at 2.91 to 2.99 Å and 2 K at 3.26 to 3.46 Å. The shortest Eu–Si distance is 3.48 Å and K–Si 3.81 Å.", "Formation energy: −1.359 eV per atom, from bcc K (space group Im-3m), bcc Eu (space group Im-3m, antiferromagnetic in rVV10), Si (space group Fd-3m) and orthorhombic S₈ (space group Fddd).", "A moment of about 6 μB marks Eu as trivalent, or nearly so. The real trivalent ion has no moment in its ground state, since its orbital moment, which is left out here, cancels its spin. Functionals also tend to put its one empty majority-spin 4f level too low, which can make a gap far too narrow.", "Magnetism: undecided, since the lowest states are too close to rank with confidence. One has opposed spins and no net moment, and the results here are for another, which is ferromagnetic, with a net moment of 6.00 μB per formula unit (μ₀M = 0.395 T). The moments within atomic spheres, whose radii are about 0.4 of each atom's shortest bond and so grow with it, are Eu 6.35, S1 −0.06, S2 −0.05, S3 −0.07, S4 −0.08 μB.", "This is the lowest state found from 11 collinear starts. On the structure relaxed from parallel spins, rougher runs with fewer k-points give the states these energies in meV per Eu, by the share of Eu–Eu pairs that are opposed: parallel, 0; none at 4.41 Å, none at 5.13 Å and all at 8.03 Å, +2.8; 1/4 at 4.41 Å, 1/4 at 5.13 Å and 1/4 at 8.03 Å, +13.1; none at 4.41 Å, all at 5.13 Å and none at 8.03 Å, +13.1; all at 4.41 Å, none at 5.13 Å and all at 8.03 Å, +19.2. With the full k-points, and relaxed only where that promised a gain, the best other state lies 2.6 meV per Eu higher. The list leaves out further states, from +14.5 up.", "Band gap (rVV10): none, as the valence and conduction bands overlap, by at least 0.17 eV. The density of states at the Fermi level, averaged over about 0.1 eV, is 0.64 per eV per atom. Its spin polarisation is 99%, in favour of the majority spin. It is a half-metal: the minority spin has a gap of 3.25 eV, with the Fermi level 0.12 eV above the gap's lower edge. But rVV10 puts europium's filled 4f states too high, which often closes a gap, and makes what is said of the two spins unreliable. The electrons here nearly fill whole bands, so the real crystal may well be a semiconductor."], "on_the_method": {"caveats": ["A moment of about 6 μB marks Eu as trivalent, or nearly so. The real trivalent ion has no moment in its ground state, since its orbital moment, which is left out here, cancels its spin. Functionals also tend to put its one empty majority-spin 4f level too low, which can make a gap far too narrow.", "The density of states at the Fermi level, averaged over about 0.1 eV, is 0.64 per eV per atom. Its spin polarisation is 99%, in favour of the majority spin. It is a half-metal: the minority spin has a gap of 3.25 eV, with the Fermi level 0.12 eV above the gap's lower edge. But rVV10 puts europium's filled 4f states too high, which often closes a gap, and makes what is said of the two spins unreliable."]}}, "run_times": {"this_calculation": ["VASP, rVV10 single point, 8 runs (14 atoms, spin-polarised): from 2.1 min (18 k-points, light settings) to 7.2 min (120 k-points) on 16 vCPUs, summing to 32 min.", "VASP, rVV10 single point, 10 runs (spin-polarised): from 5.0 min (28 atoms, 40 k-points, light settings) to 66 min (56 atoms, 24 k-points, light settings) on 32 vCPUs, summing to 2.4 h.", "The learned potential PET-OMat, finite-difference Hessian to precondition DFT's relaxation (14 atoms): 10 s on 4 vCPUs (Intel Xeon).", "VASP, rVV10 relaxation (14 atoms, 60 k-points, spin-polarised, 5 steps): 30 min on 16 vCPUs (AMD EPYC).", "VASP, rVV10 single point with band energies (14 atoms, 120 k-points, bands at 162 k-points, spin-polarised): 24 min on 16 vCPUs (Intel Xeon).", "Together these used 98 vCPU-hours."]}}